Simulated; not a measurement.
{"formula": "DyRh3B", "space_group": "Pm-3m", "property": "optical response and colour of a metal", "method": {"name": "r²SCAN", "program": "our DFT code", "known_error": "In our tests on 21 metals, its reflectance near 633 nm missed the measured one by 4 percentage points in the median, but by 19 to 28 in copper, TiN and AuAl₂, and in an earlier test by 38 in VN."}, "notes": ["The spectrum is that of independent particles, without local fields or spin–orbit coupling. The free electrons' damping isn't calculated, but taken as 0.1 eV. The transitions between bands are smeared by 0.1 eV, and their lifetimes, which would smooth peaks and dips, are left out.", "A reflectance is a flat surface's at normal incidence, and the colour is that of its mirror reflection in daylight. They and ε are means over polarisations. The film is free-standing and has that mean ε, and the sunlight is AM1.5G. The sphere is far smaller than the wavelength, and a value for a range is a mean over photon energy.", "These are the figures of the magnetic order that is given, and can change much with that order. The plasma energy and colour can be far off if the moments are false. The 4f electrons of Dy are held in the core, so every transition from or to them is missing.", "The lowest plasmon is taken as the first energy at which ε₁ rises through zero with an ε₂ under 2, or under 5 if that zero is sharp. The strongest peak of energy loss can lie far higher. Over 8 eV ε₁ often grazes zero, so the plasmon can be many eV wide, and another zero could have counted. Its energy hasn't been tested against measurement.", "The remaining notes are on the crystal's structure and ground state.", "Dy is calculated as trivalent, with its 4f electrons held in the core, so their moment and levels are left out. Its PAW file is pslibrary's, regenerated with an added f projector that was set by agreement with VASP."], "caution": "The crystal's structure or ground state is in some doubt; see the notes after the results.", "structure": {"cell": {"a": 4.167}, "sites": [["Dy", "1a", 0, 0, 0], ["Rh", "3c", 0, 0.5, 0.5], ["B", "1b", 0.5, 0.5, 0.5]], "relaxed_in": "r²SCAN", "starting_structure": "a measured one from the Crystallography Open Database"}, "values": {"unscreened_plasma_energy_of_free_electrons_eV": 3.68, "lowest_plasmon_eV": 13.63, "interband_onset_eV": null, "reflectance_percent": {"450 nm": 63, "550 nm": 53, "633 nm": 54, "650 nm": 54}, "permittivity_at_633_nm": {"ε1": 14, "ε2": 28}, "interband_ε2": {"0.5 eV": 18, "0.75 eV": 13, "1 eV": 11, "1.25 eV": 17, "1.5 eV": 16, "2 eV": 27, "3 eV": 14, "5 eV": 11}, "colour_CIELAB": {"L*": 79, "a*": 3, "b*": -7, "C*": 8}, "sunlight_absorbed_by_an_opaque_piece_percent": 48, "daylight_through_a_10_nm_film_percent": 16, "absorption_of_a_small_sphere_in_water_um2_per_um3": {"400 to 700 nm": 10, "700 to 1350 nm": 3.5}, "mean_interband_ε2_from_800_to_2500_nm": 14}, "ground_state": {"method": "r²SCAN", "program": "our DFT code", "energy_above_hull_meV_per_atom": 0, "magnetic_order_without_4f_moments": "ferromagnetic", "kind_of_order_is_decided_in_this_method": false}, "notes_on_the_results": {"notes": ["The mean ε₁ first rises through zero at 0.75 eV, but with an ε₂ of 16 that is too damped to count as a plasmon. The lowest zero that is sharp, or has little loss, is the plasmon at 13.63 eV.", "Up to 8 eV, the mean ε₂ of the transitions between bands has local peaks of 32 at 2.6 eV, 11 at 4.7 eV and 10 at 5.7 eV. It is already over 1 at 0.3 eV, the lowest energy that is looked at, so no onset is given. A clear window, in which it stays under 1 just above the plasmon, is looked for only where the plasmon lies under 5 eV.", "Between 0.5 and 5 eV, a small sphere of it in water absorbs with its most prominent peak at 3.84 eV, where its cross-section for each volume is 40 μm² per μm³ and ε is −0.14 + 8.9i. The sphere's plasmon needs ε₁ near −3.5 and a small ε₂.", "The remaining notes are on the crystal's structure and ground state.", "The magnetic order is undecided, since the lowest states are too close to rank with confidence. DFT often gives a metal weak moments, outside its 4f shells, that the real one lacks, so this one's may not be real."]}, "run_times": {"this_property": ["Our DFT code, r²SCAN single point with independent-particle optics (5 atoms, 1,372 k-points, 43 empty bands, spin-polarised): 2.0 min on 4 vCPUs (AMD EPYC)."]}}